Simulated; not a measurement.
{"formula": "C5H11N13O7", "space_group": "P-1", "property": "spin–orbit splittings at the band edges", "method": {"name": "r²SCAN with spin–orbit coupling", "program": "dft", "known_error": "In our tests on 11 semiconductors with no atom heavier than tellurium, r²SCAN's split-off energies were typically 5% under the measured ones (in Carrier and Wei, arXiv:cond-mat/0403409), while its gaps are usually too narrow, and its spin splittings have had only one test against measurement (Sakano et al., arXiv:1205.3005)."}, "notes": ["The bands, and so the gap, were made self-consistent with spin–orbit coupling, with no atom moved.", "The crystal has an inversion, which with time reversal keeps every level twofold, so no band's spins are split.", "Coordinates of k are in the reciprocal axes of the conventional cell.", "The remaining notes are on the crystal's structure and ground state.", "In a crystal of molecules, the gap in r²SCAN+rVV10 was typically 35 to 45% narrower than by G₀W₀ in our tests."], "structure": {"cell": {"a": 6.253, "b": 9.647, "c": 11.062, "alpha": 77.82, "beta": 76.99, "gamma": 88.97}, "sites": [["C", "2i", 0.1405, 0.0407, 0.1406], ["C", "2i", 0.1653, 0.8231, 0.2424], ["C", "2i", 0.2163, 0.6749, 0.2687], ["C", "2i", 0.3144, 0.4658, 0.2336], ["C", "2i", 0.3411, 0.3438, 0.4201], ["H", "2i", -0.0041, 0.1056, 0.3184], ["H", "2i", 0.1069, 0.2489, 0.073], ["H", "2i", 0.1174, 0.825, 0.5018], ["H", "2i", 0.1491, 0.7022, 0.6157], ["H", "2i", 0.2159, 0.1508, 0.9573], ["H", "2i", 0.2047, 0.6082, 0.0043], ["H", "2i", 0.2594, 0.8802, 0.0387], ["H", "2i", 0.294, 0.3739, 0.6005], ["H", "2i", 0.3923, 0.2075, 0.5766], ["H", "2i", 0.4642, 0.6493, 1.0017], ["H", "2i", 0.4641, 0.1702, 0.3367], ["O", "2i", 0.0837, 0.6084, 0.8536], ["O", "2i", 0.1345, 0.8046, 0.5891], ["O", "2i", 0.2032, 0.5224, 0.6857], ["O", "2i", 0.2436, 0.4063, 0.87], ["O", "2i", 0.3235, 0.1407, 0.7944], ["O", "2i", 0.379, 0.9153, 0.8542], ["O", "2i", 0.4557, 0.0166, 0.6542], ["N", "2i", 0.0701, 0.0291, 0.2665], ["N", "2i", 0.0852, 0.8936, 0.3302], ["N", "2i", 0.1483, 0.1544, 0.0501], ["N", "2i", 0.1772, 0.5117, 0.8047], ["N", "2i", 0.2021, 0.9097, 0.1239], ["N", "2i", 0.2178, 0.6011, 0.383], ["N", "2i", 0.2702, 0.5983, 0.1743], ["N", "2i", 0.2789, 0.4707, 0.3587], ["N", "2i", 0.3041, 0.6569, 0.0458], ["N", "2i", 0.3437, 0.3061, 0.5408], ["N", "2i", 0.3853, 0.0236, 0.7687], ["N", "2i", 0.3867, 0.3462, 0.2077], ["N", "2i", 0.4006, 0.2702, 0.328]], "relaxed_in": "r²SCAN+rVV10", "starting_structure": "a measured one from the Crystallography Open Database"}, "values": {"r²SCAN_gap_without_the_coupling_eV": 2.63, "r²SCAN_gap_with_the_coupling_eV": 2.63, "valence_top_at": "zone-boundary point k = (0, 0.5, 0)", "conduction_bottom_at": "Γ", "valence_spin_splitting_meV": 0, "valence_spin_splitting_coefficient_α_eV_Å": 0, "conduction_spin_splitting_meV": 0, "conduction_spin_splitting_coefficient_α_eV_Å": 0}, "ground_state": {"method": "r²SCAN+rVV10", "program": "dft", "energy_above_hull_meV_per_atom": 401, "magnetic_order": "none"}, "notes_on_the_results": {"notes": ["Without the coupling, neither edge is a threefold level that lies clear of the other bands, so no split-off energy is given.", "The remaining notes are on the crystal's structure and ground state.", "Its volume ends 5% smaller than in the measured structure from which it began. The calculation leaves out thermal and zero-point expansion."]}, "run_times": {"this_property": ["r²SCAN single point, 2 runs (72 atoms): 18 s (16 k-points) and 50 s (60 k-points) on 16 vCPUs (Intel Xeon).", "r²SCAN single point with band energies, 2 runs (72 atoms, 16 k-points): 21 s (bands at 15 k-points) and 55 s (bands at 79 k-points) on 16 vCPUs (Intel Xeon).", "r²SCAN+SOC single point with band energies (72 atoms, 16 k-points, with a search for the band edges over many further k-points): 83 s on 16 vCPUs (Intel Xeon).", "Together these used 61 vCPU-minutes."]}}